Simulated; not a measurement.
{"material": "amorphous Fe₅₁Ni₃₄B₁₅", "nominal_atomic_percent": {"B": 15.0, "Fe": 51.0, "Ni": 34.0}, "how_its_cells_were_made": "The learned potential PET-OMat-S 1.0 cooled 4 melts of about 100 atoms (starting temperature 2600 to 3000 K) at 71 to 82 K/ps, with its pressure corrected to DFT's, to 45% of their starting temperature, and then to 300 K in a few ps. VASP, in r²SCAN at one k-point, with collinear spin from a ferromagnetic start, then relaxed each glass's atoms and volume at 0 K. So fast a quench leaves more disorder than a real glass has, and the composition may really crystallise or unmix.", "cell": "Number 2 of 4. One cell's values scatter about the glass's.", "atoms_in_the_cell": {"B": 16, "Fe": 52, "Ni": 34}, "structure": {"method": "A learned potential's quench, relaxed in r²SCAN by VASP.", "cubic_cell_side_angstrom": 10.254, "positions_angstrom": {"B": [[0.53, 1.29, 8.34], [4.8, 7.43, 6.15], [0.92, 8.41, 1.21], [8.17, 3.7, 7.51], [2.59, 9.76, 3.61], [10.18, 7.92, 5.58], [5.27, 1.35, 5.72], [1.79, 8.47, 8.5], [5.58, 8.65, 0.95], [4.83, 4.07, 7.58], [5.66, 3.68, 0.39], [7.24, 3.06, 4.32], [8.84, 6.34, 0.27], [8.43, 8.04, 2.46], [7.53, 8.96, 5.21], [9.9, 0.49, 2.77]], "Fe": [[7.03, 1.8, 7.98], [6.92, 9.57, 9.36], [9.24, 9.53, 1.09], [0.29, 9.49, 7.38], [3.38, 0.39, 5.46], [9.19, 5.47, 8.54], [0.41, 3.87, 7.22], [0.48, 3.14, 4.84], [7.17, 6.58, 8.98], [3.86, 2.47, 6.7], [4.02, 9.61, 1.97], [4.08, 4.22, 2.19], [2.82, 3.06, 4.45], [6.49, 4.17, 8.74], [9.27, 1.63, 6.84], [9.06, 4.07, 3.07], [1.44, 10.24, 1.85], [4.95, 1.89, 1.42], [8.51, 7.64, 6.8], [5.95, 5.77, 0.77], [2.17, 2.69, 8.71], [4.05, 8.23, 4.27], [2.86, 6.71, 8.78], [10.17, 6.71, 2.04], [5.0, 7.62, 9.59], [4.58, 2.43, 9.13], [0.83, 2.38, 2.47], [0.91, 6.91, 7.28], [8.89, 1.87, 1.34], [8.97, 8.26, 9.02], [9.47, 9.91, 5.25], [3.58, 8.64, 7.33], [5.61, 9.46, 5.6], [1.33, 4.83, 9.25], [10.23, 4.53, 0.88], [0.8, 9.83, 9.76], [6.26, 8.24, 2.99], [6.56, 3.86, 2.29], [9.26, 3.0, 9.08], [5.52, 6.0, 3.28], [4.52, 4.94, 5.45], [0.09, 8.77, 3.3], [7.91, 4.38, 0.36], [4.25, 7.14, 1.63], [5.12, 2.8, 4.15], [2.64, 0.38, 8.23], [7.27, 5.5, 6.75], [9.08, 1.81, 4.01], [1.0, 6.63, 4.29], [0.56, 7.12, 9.9], [2.23, 5.91, 1.06], [4.73, 10.16, 9.83]], "Ni": [[3.2, 5.9, 3.64], [8.95, 0.61, 9.17], [6.44, 7.17, 5.26], [4.08, 4.79, 9.76], [7.03, 1.74, 2.84], [1.72, 8.81, 5.31], [2.37, 3.35, 0.86], [6.12, 8.19, 7.54], [1.43, 1.63, 6.52], [7.78, 9.91, 7.13], [4.97, 6.07, 7.67], [6.59, 10.24, 1.39], [8.6, 3.56, 5.63], [6.93, 2.06, 0.05], [2.92, 4.7, 7.47], [8.63, 7.4, 4.3], [7.19, 1.14, 5.28], [2.7, 8.56, 0.12], [2.23, 7.93, 2.64], [5.13, 0.4, 7.56], [7.26, 5.05, 4.4], [5.28, 0.39, 3.64], [3.16, 1.47, 2.86], [8.05, 9.84, 3.35], [7.86, 6.07, 2.25], [9.62, 5.67, 5.82], [6.27, 3.28, 6.27], [2.97, 6.77, 6.0], [1.15, 0.76, 4.26], [1.79, 4.86, 5.48], [7.43, 7.89, 0.75], [2.9, 1.05, 0.36], [0.62, 1.85, 0.09], [1.34, 4.62, 2.95]]}}, "density": {"method": "The volume that VASP's r²SCAN gave after the learned potential's quench.", "known_error": "Against 31 measured amorphous metals it was 3% high on average, and its root-mean-square error in a change was 9%.", "g_per_cm3": 7.81}}